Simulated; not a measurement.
{"formula": "ScCo4P2", "space_group": "P4_2/mnm", "property": "electric field gradients and quadrupole couplings", "method": {"name": "r²SCAN", "program": "dft", "known_error": "In our tests on 74 crystals, none a known magnet or with a U, 83 quadrupole couplings lay typically 10% from the measured ones, but small ones can be far off, and in four salts with nearly degenerate d orbitals Fe's Mössbauer splittings were mostly 1.6 to 3 times too large."}, "notes": ["The gradients are for atoms at rest. Vzz is the tensor's principal value of largest size. A coupling is the size of eQVzz/h, for the isotope's tabulated quadrupole moment Q (Stone, IAEA, INDC(NDS)-0833, 2021).", "The gradients are those of the magnetic state, whose order, uneven filling of the orbitals or slight distortion can give a site a gradient or an asymmetry that the structure's symmetry forbids. Where it makes a site's atoms differ, the largest is given. An NQR line leaves out the hyperfine field of that order, which would split it.", "The remaining notes are on the crystal's structure and ground state.", "r²SCAN puts the magnetic metals Cr, Fe and Co too low in energy beside many of their compounds, so one that has been made can seem unstable, most of all where that element is among its competing phases.", "r²SCAN can give a metal moments that are too large, or that the real one lacks, and can choose the wrong order."], "caution": "Some of these results are doubtful; see the notes after them.", "structure": {"cell": {"a": 6.864, "c": 3.531}, "sites": [["Sc", "2a", 0, 0, 0], ["Co", "8i", 0.1632, 0.5786, 0], ["P", "4f", 0.2767, 0.2767, 0]], "relaxed_in": "r²SCAN", "starting_structure": "a calculated one, made by putting other elements into a structure from the Materials Project or the Crystallography Open Database and relaxing it with the learned potential PET-OMat"}, "values": {"sites": {"Sc": {"Vzz_1e21_V_per_m2": -2.11, "asymmetry": 0.7, "Vzz_axis": "at right angles to c (towards a neighbouring P)", "isotope": "45Sc", "quadrupole_coupling_size_MHz": 11.2, "highest_NQR_line_MHz": 2.28}, "Co": {"Vzz_1e21_V_per_m2": 1.75, "asymmetry": 0.72, "isotope": "59Co", "quadrupole_coupling_size_MHz": 17.8, "highest_NQR_line_MHz": 3.61}, "P": {"Vzz_1e21_V_per_m2": 1.36, "asymmetry": 0.81}}}, "ground_state": {"method": "r²SCAN", "program": "dft", "energy_above_hull_meV_per_atom": 49, "magnetic_order": "antiferromagnetic"}, "notes_on_the_results": {"notes": ["At Co and P, a coarser mesh of k-points may change the gradient by up to a quarter, or by 0.04 × 10²¹ V/m² where it is small.", "Where the asymmetry is near 1, Vzz's sign and axis say little.", "The remaining notes are on the crystal's structure and ground state.", "Against the structure on which the magnetic orders were first compared, the lowest one's relaxation strains the crystal by up to 1.8% and shifts atoms by up to 0.05 Å."]}, "run_times": {"this_property": ["r²SCAN single point with electric field gradients, 2 runs (14 atoms, spin-polarised): 37 s (504 k-points) and 72 s (1,152 k-points) on 16 vCPUs (AMD EPYC)."]}}